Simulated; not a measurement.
{"property": "core-level binding energies and their shifts (XPS)", "surface": "fluorinated monoclinic HfO₂(001), with 7.6 bridging F per nm²", "species": "NF3 (nitrogen trifluoride), after a reaction on the surface. It is split into NO (with O from the slab, with no bond to the surface) and 3 × F (bonded to the surface's Hf). Within the adsorbate 3 F–N bonds opened. Within the slab 2 Hf–O bonds opened.", "structure_from": "r²SCAN+rVV10 in our DFT code relaxed it, after a search with a learned potential. That search was for the whole adsorbate and met this product on the way, so other products may lie lower, and the barrier to it wasn't calculated. In that functional it lies at -4.93 eV from the clean slab and the free adsorbate.", "series": ["Core levels of the products of the adsorption of fluorinating gases on fluorinated monoclinic HfO₂(001), with 7.6 bridging F per nm², changing the gas", "Core levels of the products of the adsorption of the compounds MF3 on fluorinated monoclinic HfO₂(001), with 7.6 bridging F per nm², changing the central atom M", "Core levels of the products of the adsorption of NF3 on monoclinic HfO₂(001), changing how the surface is ended"], "slab": "The slab was cut from the bulk crystal, with 4 trilayers, of which the lowest is held. Water was split on it, at places that were sought with the learned potential PET-MAD and ranked in r²SCAN+rVV10, and each OH was then replaced by F. Its back has the same ending, which is held too. Here its cell has 19 F, 56 O, 32 Hf and N in all, on 1.06 nm², which makes 0.95 of the added species per nm². A form in which half of the F have changed places with O is lower by about 0.01 eV for each F. The clean face is metastable, as a rearranged form of a slab of 104 atoms lies about 0.2 eV lower in r²SCAN+rVV10.", "definition": "A binding energy is the energy that takes one electron out of that atom's core shell, with the other electrons relaxed and the nuclei held, as in the main line of an X-ray photoelectron spectrum (XPS). It counts from the clean face's vacuum level, with the substrate's own lines held where they are on the clean face, as spectra are aligned in practice. A measured spectrum counts from the sample's Fermi level, and so lies several eV lower, so it's the distances between the lines here, the substrate's included, that compare with one. A shift is this line less the other, so that a positive one is a higher binding energy. Its initial-state part is the change in the depth of the shell's Kohn–Sham level without a hole, and its final-state part is the rest, which is negative where the hole is better screened. Satellites, multiplets and vibrations are left out.", "method": "Plane-wave PAW DFT in VASP 6.6.1, in r²SCAN, HSE06 and PBEsol, all on that one structure, with a cutoff of 450 eV, real-space projectors, Gaussian smearing of 0.05 eV, the Γ point, and the Coulomb kernel cut off across the vacuum. The PAW files are F, O, Hf_sv_GW and N_GW. Each energy is the difference of two self-consistent total energies, with and without the hole (ΔSCF). The hole is spherical and has no spin, and the rest of the core is frozen. The runs have no spin. The electron leaves the slab. Our own classical correction turns the thin slab, with a hole in every cell, into a thick solid with one hole. It treats the hole as a charge in a layered dielectric (after Komsa and Pasquarello, Phys. Rev. Lett. 110, 095505, 2013), whose permittivity is the slab's own answer to a field in r²SCAN. With a hole the bands' fillings are held, with few or no empty bands, so VASP's warnings of too few bands and of their order are expected. The energy is minimised until a step gains under 3 meV, or for at most 16 steps (twice, if those still gain over 30), in PBEsol from the ground state's orbitals, and then in each other functional from the last one's. That aims at the state which grows out of the ground state, though where the hole pulls an empty level down, electrons can drift into it. Charges are Bader's, from critic2, and count the hole's own. They're only a rough guide to a shift, since a hole makes its atom's basin swell, and the border between two atoms of one element moves easily. So a species' gain of Bader electrons overstates what the hole draws from the slab, most of all where its atom is bonded to the surface. A bond here is a distance within about 0.4 Å of the sum of two covalent radii.", "scale": "The calculation gives only differences, so each functional is made to match one measured line of each element, which no shift depends on: F 1s at 694.31 eV in HF gas (as given by Beach, 1985); N 1s at 405.52 eV in NH3 gas (as given by Jana and Herbert, 2023); Hf 4f7/2 at 14.2 eV from the Fermi level in hafnium (as given by the X-Ray Data Booklet), with HSE06 made to match r²SCAN on HfCl4 gas instead; O 1s at 539.9 eV in H2O gas (as given by Ozaki et al., 2016). ", "known_errors": "Our lab check was on OH, water and small molecules on oxides, half of them on TiO₂. r²SCAN missed 14 measured shifts between two lines of one element in one sample by 0.30 eV on average, or 11% of their mean size (HSE06 by 0.31 eV and PBEsol by 0.29 eV), and by 1.1 at most, and had the right sign in 14 of the 14 of 0.2 eV or more. It missed 4 distances between lines of unlike elements by 0.34 eV on average, or 0.16% (HSE06 by 0.26 eV and PBEsol by 0.53 eV), and by 0.5 at most. That met our own marks. It had no case like this one, with such a species on this sort of substrate, so these values' errors may be larger. A transition metal's own line in a compound is less sure: r²SCAN missed 6 measured shifts of Ti, Cr, Fe and Co between gases by 0.45 eV on average, or 18% (HSE06 by 0.30 eV). The scale of Hf is set in a metallic crystal, and carries over to other materials less well. On such scales r²SCAN's binding energies of gases were off from measurements by -0.1 to +0.1 eV for Sn, -1.2 to -0.3 eV for Ti, -1.1 to -0.3 eV for Cr, +0.3 to +0.4 eV for Fe and +0.2 to +0.9 eV for Co (at most 0.3%), and no other element was tested. A distance between such a line and another element's has that error too, and shifts between like compounds should be surer. On the molecules by which we chose the PAW files, r²SCAN's shifts differed on average from those of all-electron PySCF, whose whole core relaxes, by 0.03 eV for F (3%; 8 molecules; 0.01 eV in the final-state part alone), 0.04 eV for N (1%; 8 molecules; 0.02 eV in the final-state part alone), 0.04 eV for Hf (2%; 3 molecules; 0.25 eV in the final-state part alone) and 0.03 eV for O (2%; 8 molecules; 0.05 eV in the final-state part alone). In tests on a few insulators and semiconductors, a line moved by 0.03 eV on average and 0.16 at most with the holes twice as far apart, at the same coverage (21 holes, in PBEsol); by 0.03 eV on average and 0.10 at most with a thicker slab (9 holes, in PBEsol); by 0.01 eV on average and 0.08 at most with a finer k-mesh (15 holes, in PBEsol); by 0.03 eV on average and 0.13 at most with a cutoff of 600 eV and exact projectors (9 holes, in r²SCAN). Between our thin slabs of one compound, the distance of the substrate's own lines from each other varies by up to about 0.4 eV (0.7 in SrTiO₃). No shift of a surface species from a free molecule was checked against measurements, and such a one also has the error of the face's vacuum level. The lines are for this coverage, and include the field of the species in the other cells. In three PBEsol tests outside metals, a quarter of the coverage moved a line by 0.14 to 0.37 eV, or 14 to 27% of the species' change to the vacuum level. A line also depends on its structure: bonds 0.02 Å shorter moved one molecule's Hf 4f by 0.22 eV.", "substrate": {"about": "Its own lines are of a hole on one atom near the clean slab's middle, which is only 5 Å under its outermost atoms, moved by their initial-state shifts to the mean of that element's atoms there.", "binding_energy_eV": {"Hf 4f7/2": {"r²SCAN": 22.56, "HSE06": 22.59, "PBEsol": 22.15}, "O 1s": {"r²SCAN": 536.44, "HSE06": 536.48, "PBEsol": 536.52}}, "standard_deviation_of_those_atoms'_levels_in_r²SCAN_eV": {"Hf": 0.04, "O": 0.17}, "electronic_permittivity_in_the_slab's_middle_in_r²SCAN": 4.3, "change_of_the_vacuum_level_from_the_clean_face's_in_r²SCAN_eV": -0.49}, "lines": [{"line": "F 1s", "atom": "F1", "which_is": "F, bonded to 2 Hf of the surface", "atoms_like_it_with_itself": 1, "bond_lengths_ang": {"surface Hf": [2.05, 2.12]}, "height_over_the_clean_face's_outermost_heavy_atom_ang": -0.2, "binding_energy_eV": {"r²SCAN": 692.01, "HSE06": 692.02, "PBEsol": 691.9}, "shifts": [{"from": "free NF3's F bonded to N", "eV": {"r²SCAN": -2.79, "HSE06": -2.83, "PBEsol": -2.88}, "initial-state_part_in_r²SCAN_eV": -1.02, "final-state_part_in_r²SCAN_eV": -1.77}], "in_r²SCAN": {"bader_charge_without_and_with_the_hole_e": [-0.72, 0.01], "species'_gain_of_bader_electrons_with_the_hole": 0.25, "correction_for_the_hole's_images_already_included_eV": 2.94}}, {"line": "N 1s", "atom": "N2", "which_is": "N, bonded to O of the surface", "atoms_like_it_with_itself": 1, "bond_lengths_ang": {"surface O": [1.1]}, "height_over_the_clean_face's_outermost_heavy_atom_ang": 1.5, "binding_energy_eV": {"r²SCAN": null, "HSE06": null, "PBEsol": null}}, {"line": "F 1s", "atom": "F3", "which_is": "F, bonded to Hf of the surface", "atoms_like_it_with_itself": 1, "bond_lengths_ang": {"surface Hf": [1.9]}, "height_over_the_clean_face's_outermost_heavy_atom_ang": 0.8, "binding_energy_eV": {"r²SCAN": 689.73, "HSE06": 689.7, "PBEsol": 689.75}, "shifts": [{"from": "free NF3's F bonded to N", "eV": {"r²SCAN": -5.07, "HSE06": -5.15, "PBEsol": -5.02}, "initial-state_part_in_r²SCAN_eV": -3.31, "final-state_part_in_r²SCAN_eV": -1.76}], "in_r²SCAN": {"bader_charge_without_and_with_the_hole_e": [-0.68, 0.05], "species'_gain_of_bader_electrons_with_the_hole": 0.29, "correction_for_the_hole's_images_already_included_eV": 3.1}}, {"line": "F 1s", "atom": "F4", "which_is": "F, bonded to Hf of the surface", "atoms_like_it_with_itself": 1, "bond_lengths_ang": {"surface Hf": [2.01]}, "height_over_the_clean_face's_outermost_heavy_atom_ang": 0.4, "binding_energy_eV": {"r²SCAN": 689.77, "HSE06": 689.7, "PBEsol": 689.8}, "shifts": [{"from": "free NF3's F bonded to N", "eV": {"r²SCAN": -5.03, "HSE06": -5.15, "PBEsol": -4.98}, "initial-state_part_in_r²SCAN_eV": -2.8, "final-state_part_in_r²SCAN_eV": -2.23}], "in_r²SCAN": {"bader_charge_without_and_with_the_hole_e": [-0.67, 0.01], "species'_gain_of_bader_electrons_with_the_hole": 0.33, "correction_for_the_hole's_images_already_included_eV": 3.04}}, {"line": "Hf 4f7/2", "atom": "Hf5", "which_is": "surface Hf bonded to 4 O and 2 F, and to F of the species", "atoms_like_it_with_itself": 1, "bond_lengths_ang": {"O": [1.94, 2.11, 2.3, 2.52], "F": [2.09, 2.22], "species F": [1.9]}, "height_over_the_clean_face's_outermost_heavy_atom_ang": -0.8, "binding_energy_eV": {"r²SCAN": 22.6, "HSE06": 22.64, "PBEsol": 22.19}, "shifts": [{"from": "the substrate's own line", "eV": {"r²SCAN": 0.04, "HSE06": 0.05, "PBEsol": 0.05}, "initial-state_part_in_r²SCAN_eV": -0.44, "final-state_part_in_r²SCAN_eV": 0.48}], "in_r²SCAN": {"bader_charge_without_and_with_the_hole_e": [2.7, 2.9], "correction_for_the_hole's_images_already_included_eV": 2.91}}, {"line": "Hf 4f7/2", "atom": "Hf6", "which_is": "surface Hf bonded to 4 O and 2 F, and to F of the species", "atoms_like_it_with_itself": 1, "bond_lengths_ang": {"O": [1.99, 2.07, 2.17, 2.25], "F": [2.1, 2.15], "species F": [2.12]}, "height_over_the_clean_face's_outermost_heavy_atom_ang": -1.5, "binding_energy_eV": {"r²SCAN": 23.57, "HSE06": 23.65, "PBEsol": 23.1}, "shifts": [{"from": "the substrate's own line", "eV": {"r²SCAN": 1.0, "HSE06": 1.06, "PBEsol": 0.95}, "initial-state_part_in_r²SCAN_eV": 0.71, "final-state_part_in_r²SCAN_eV": 0.29}], "in_r²SCAN": {"bader_charge_without_and_with_the_hole_e": [2.72, 2.89], "correction_for_the_hole's_images_already_included_eV": 2.81}}, {"line": "O 1s", "atom": "O7", "which_is": "surface O bonded to N of the species", "atoms_like_it_with_itself": 1, "bond_lengths_ang": {"species N": [1.1]}, "height_over_the_clean_face's_outermost_heavy_atom_ang": 2.2, "binding_energy_eV": {"r²SCAN": null, "HSE06": null, "PBEsol": null}}, {"line": "Hf 4f7/2", "atom": "Hf8", "which_is": "surface Hf bonded to 5 O and 2 F, and to F of the species", "atoms_like_it_with_itself": 1, "bond_lengths_ang": {"O": [2.03, 2.11, 2.25, 2.3, 2.34], "F": [2.06, 2.33], "species F": [2.01]}, "height_over_the_clean_face's_outermost_heavy_atom_ang": -1.3, "binding_energy_eV": {"r²SCAN": 23.04, "HSE06": 23.06, "PBEsol": 22.6}, "shifts": [{"from": "the substrate's own line", "eV": {"r²SCAN": 0.48, "HSE06": 0.47, "PBEsol": 0.46}, "initial-state_part_in_r²SCAN_eV": 0.22, "final-state_part_in_r²SCAN_eV": 0.26}], "in_r²SCAN": {"bader_charge_without_and_with_the_hole_e": [2.72, 2.89], "correction_for_the_hole's_images_already_included_eV": 2.87}}, {"line": "Hf 4f7/2", "atom": "Hf9", "which_is": "surface Hf bonded to 3 O and 2 F, and to F of the species", "atoms_like_it_with_itself": 1, "bond_lengths_ang": {"O": [2.0, 2.02, 2.17], "F": [2.02, 2.06], "species F": [2.05]}, "height_over_the_clean_face's_outermost_heavy_atom_ang": -1.2, "binding_energy_eV": {"r²SCAN": 23.57, "HSE06": 23.66, "PBEsol": 23.11}, "shifts": [{"from": "the substrate's own line", "eV": {"r²SCAN": 1.01, "HSE06": 1.07, "PBEsol": 0.97}, "initial-state_part_in_r²SCAN_eV": 0.6, "final-state_part_in_r²SCAN_eV": 0.41}], "in_r²SCAN": {"bader_charge_without_and_with_the_hole_e": [2.71, 2.89], "correction_for_the_hole's_images_already_included_eV": 2.83}}], "agreement_of_the_functionals": {"shifts_whose_sign_they_agree_on": 6, "shifts_whose_sign_they_disagree_on": 0, "other_shifts_within_0.1_eV_of_zero_in_one_or_more": 1, "their_mean_span": "0.09 eV, or 4% of the shifts' mean size"}, "clean_face's_top_atoms'_binding_energies_in_r²SCAN_eV": ["F bonded to 2 Hf, 0.0 Å deep: 690.91", "Hf bonded to 4 O and 2 F, 1.1 Å deep: 22.73", "O bonded to 2 Hf, 0.2 Å deep: 535.68", "Hf bonded to 5 O and 2 F, 1.4 Å deep: 22.87", "O bonded to 3 Hf, 1.7 Å deep: 536.38", "O bonded to 4 Hf, 2.5 Å deep: 536.84", "F bonded to 2 Hf, 0.6 Å deep: 691.46"], "structure": {"about": "In Å, with z along the outward normal. The atoms with lines are numbered, and the rest of the species and the slab's nearest atoms follow.", "cell_ang": [[10.179, 0.0, 0.0], [0.0, 10.368, 0.0], [0.0, 0.0, 23.0]], "atoms": ["F1 0.00 0.00 0.00", "N2 -0.65 -5.33 1.64", "F3 -2.81 -0.92 1.00", "F4 -1.92 -3.97 0.54", "Hf5 -3.74 -1.16 -0.65", "Hf6 -0.90 1.39 -1.33", "O7 -0.13 -4.72 2.39", "Hf8 -0.89 -3.90 -1.18", "Hf9 1.26 -1.27 -1.00", "O 0.26 -5.20 0.01", "O -5.26 -0.10 -0.07", "O -2.60 0.38 -1.55", "O 0.74 -2.71 -2.29", "O 2.52 0.21 -1.57", "F 0.38 -2.58 0.25", "O -2.47 -5.07 -1.70", "F 2.93 -2.40 -0.55", "F -1.75 -2.03 -1.11", "O -1.66 2.12 -3.11", "F -4.82 -2.73 0.20", "F -2.13 2.86 -0.47", "F 0.28 2.50 0.09", "O 0.17 -0.18 -2.52", "O 0.68 2.46 -2.36", "O -1.52 -3.27 -3.24", "O -4.31 -2.69 -2.26", "O 0.28 -5.39 -2.57", "O -4.90 -0.11 -2.63", "Hf -3.32 0.93 -3.51", "Hf -5.89 1.26 -1.27", "Hf -3.27 -4.25 -3.54", "Hf 1.79 0.92 -3.51", "Hf 1.36 -6.43 -1.06"]}, "run_times": ["the ground state of a slab in VASP, in PBEsol and then r²SCAN and then HSE06, with its answer to a field (108 atoms): 2,708 s on 16 vCPUs (AMD EPYC).", "a core hole of a slab in VASP, in PBEsol and then r²SCAN and then HSE06, 9 runs (108 atoms): 966 to 1,526 s each on 16 vCPUs (AMD EPYC, Intel Xeon)."]}